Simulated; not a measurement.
{"what": "The passage of one Mo atom through monolayer 1H-MoS₂ with one S vacancy in the upper face, at 2% biaxial tension.", "series": ["Metals through monolayer 1H-MoS₂ with one S vacancy in the upper face, at 2% biaxial tension (the metal changes)", "Mo through monolayer 1H-MoS₂ with one S vacancy in the upper face, under biaxial tension (the strain changes)"], "method": "Plane-wave PAW DFT in our DFT code, with a smooth cutoff about 450 eV, Gaussian smearing of 0.01 eV, a dipole correction and a search for lower electronic states at each minimum and top. Structures, and every value that names no other method, are from r²SCAN+rVV10 on Γ alone, at its own lattice constant. The values of HSE06+rVV10, rev-vdW-DF2, RPBE are single points at those structures, and not their own minima or saddles. HSE06's rVV10 has our DFT code's own fitted damping. RPBE has no dispersion. Each value under energies includes the change that r²SCAN+rVV10 gave on a Γ-centred 3×3 k-mesh. The periodic cell is neutral, with one guest, and the sheet free-standing, with no substrate, metal film or field. Energies are static, with no zero-point or thermal terms, and with collinear spin and no spin–orbit coupling.", "search": "The learned potential PET-MAD-S 1.6 proposed the structures: it dropped the atom on up to ten spots of each face (or of one, where they're alike) and put it at 16 random places in the sheet, all within 2.5 Å of the defect's middle, and relaxed 14 ways through, of which 3 had their minima relaxed in DFT. The minima and tops given here were then relaxed in r²SCAN+rVV10, with every atom free and the cell fixed, the tops by a climbing elastic band. The atom was also dropped into the widest channel in r²SCAN+rVV10 itself. The path is the lowest over all those hops, which may be joined through copies by symmetry. Hops that looked far lower than the highest weren't climbed. No path was tried on which the atom stays behind in place of one of the sheet's, so a lower route may exist. The landings and the path were chosen on the coarser k-mesh. In choosing the deepest minimum, one more within 0.15 eV of the lowest was also compared on the finer one.", "lab_check": "The barriers are unchecked, as we found no measured one for a metal's passage through a known opening. Against related measurements, mostly on supported sheets or bulk crystals, r²SCAN+rVV10 missed two of our marks. Taking a top under the free atom's energy plus 0.3 eV as passable, it gave 4 of 5 reported outcomes (3 of them inferred with DFT's help), but not the only one that was blocked, Au at bilayer silica. For K on graphene it gave a binding 46% (0.46 eV) stronger, and a height just over 7% lower, than those on graphite, against marks of 25% and 7%. It met our marks on 6 bond lengths in graphene's holes (1.2% off on average; 4 are EXAFS fits of N-doped carbon powders) and on adatoms' sites and magnetism (5 of 6 right, but not Co's site).", "known_errors": "The search can miss a lower path or minimum. A second one, with other random starts and twice the effort, moved 5 of 58 random cases' barriers by over 0.1 eV: one down by 0.4 eV (53%), and four up by 8 to 14%. Another learned potential led DFT to a barrier over 0.1 eV lower in 2 of 27 (by 4 to 5%), and to such a deeper minimum in 1 of 28 (by 7% of its binding). Cells about twice as large moved 10 barriers by 0.05 eV on average (1.5% of their mean, but 45% of the smallest), and their binding energies by up to 7%, though the cases that depend most on the k-mesh weren't among them. In 4 cases VASP, on the same structures, differed by up to 0.02 eV in the barrier (at most 8%) and up to 0.13 eV in the binding energy (29% of that one).", "definitions": "A minimum counts if the guest has pulled none of the sheet's atoms from its place and lies within 3.3 Å of the defect's axis, or else only where no other was found. A landing is the lowest such one that an atom dropped from that side relaxed into, which can lie within the sheet, or at which the proposed paths stopped at over 2.1 Å from the middle on that side, if the way from there has the same top. A barrier is the path's top over that landing, so it leaves out the energy to get away again afterwards. The binding energy is the free atom's and the empty sheet's, less that of the deepest minimum that counts, which needn't lie on the path. A height is over the sheet's middle plane, as that lies about the atom. The solid metal is bcc Mo.", "doubts": ["Some of these results are doubtful; see the notes after them."], "empty_sheet": {"cell": "Mo27S53", "unstrained_lattice_constant_A": 3.172, "faces_are_alike": false, "widest_straight_channel_radius_to_the_nuclei_A": 1.81, "cell_moment_muB": {"r²SCAN+rVV10": 0.0, "HSE06+rVV10": 0.0, "rev-vdW-DF2": 0.0, "RPBE": 0.0}, "highest_filled_and_lowest_empty_level_from_the_upper_vacuum_eV": {"r²SCAN+rVV10": [-5.96, -4.96], "HSE06+rVV10": [-6.25, -4.8]}, "about": "This is the lowest form that was found from starts near the plain cut. One whose atoms have hopped to other sites could be lower.", "largest_move_as_the_opening_relaxed_A": 0.09}, "free_atom_moment_muB": {"r²SCAN+rVV10": 6.0, "HSE06+rVV10": 6.0, "rev-vdW-DF2": 6.0, "RPBE": 6.0}, "energies": {"barrier_from_above_eV": {"r²SCAN+rVV10": 2.81, "HSE06+rVV10": 2.82, "rev-vdW-DF2": 2.61, "RPBE": 2.66}, "barrier_from_below_eV": {"r²SCAN+rVV10": 0.86, "HSE06+rVV10": 0.99, "rev-vdW-DF2": 0.32, "RPBE": 0.64}, "binding_energy_eV": {"r²SCAN+rVV10": 3.85, "HSE06+rVV10": 4.06, "rev-vdW-DF2": 4.37, "RPBE": 3.3}, "top_over_the_free_atom_eV": {"r²SCAN+rVV10": -1.04, "HSE06+rVV10": -1.24, "rev-vdW-DF2": -1.76, "RPBE": -0.64}, "deepest_minimum_over_the_solid_metal_eV": {"r²SCAN+rVV10": 2.15}, "top_over_the_solid_metal_eV": {"r²SCAN+rVV10": 4.95}, "deepest_minimum_over_an_adatom_on_the_perfect_sheet_eV": {"r²SCAN+rVV10": -2.43, "HSE06+rVV10": -2.58, "rev-vdW-DF2": -2.46, "RPBE": -2.28}, "top_over_an_adatom_on_the_perfect_sheet_eV": {"r²SCAN+rVV10": 0.38, "HSE06+rVV10": 0.24, "rev-vdW-DF2": 0.15, "RPBE": 0.38}}, "agreement": {"barrier_from_above": "The 4 functionals span 0.21 eV (7% of r²SCAN+rVV10's value), and agree on the sign.", "binding_energy": "The 4 functionals span 1.07 eV (28% of r²SCAN+rVV10's value), and agree on the sign.", "top_over_the_free_atom": "The 4 functionals span 1.12 eV (108% of r²SCAN+rVV10's value), and agree on the sign."}, "rates": {"about": "log₁₀ of the passages a second of an atom at the upper landing, by Arrhenius's law with an assumed, and not calculated, attempt frequency of 10¹³ per second. It leaves out getting away on the far side, and the atom's leaving by easier ways.", "at_100_C": {"r²SCAN+rVV10": -25.0, "HSE06+rVV10": -25.1, "rev-vdW-DF2": -22.3, "RPBE": -22.9, "spread_in_decades": 2.8}, "at_400_C": {"r²SCAN+rVV10": -8.0, "HSE06+rVV10": -8.1, "rev-vdW-DF2": -6.5, "RPBE": -6.9, "spread_in_decades": 1.6}}, "landing_from_above": {"height_A": 1.9, "nearest_neighbours_A": {"Mo": [2.53, 2.73, 2.73]}, "guest_hirshfeld_moment_muB": 2.08, "guest_bader_charge_e": 0.58, "largest_move_of_a_sheet_atom_A": 0.14, "cell_moment_muB": {"r²SCAN+rVV10": 2.0, "HSE06+rVV10": 2.0, "rev-vdW-DF2": 2.0, "RPBE": 2.0}, "highest_filled_and_lowest_empty_level_from_the_upper_vacuum_eV": {"r²SCAN+rVV10": [-5.58, -4.9], "HSE06+rVV10": [-6.07, -4.61]}}, "landing_from_below": {"height_A": -2.94, "nearest_neighbours_A": {"S": [2.42, 2.43, 2.43], "Mo": [2.9]}, "guest_hirshfeld_moment_muB": 3.66, "guest_bader_charge_e": 0.92, "largest_move_of_a_sheet_atom_A": 0.14, "cell_moment_muB": {"r²SCAN+rVV10": 4.0, "HSE06+rVV10": 4.0, "rev-vdW-DF2": 4.0, "RPBE": 4.0}, "highest_filled_and_lowest_empty_level_from_the_upper_vacuum_eV": {"r²SCAN+rVV10": [-5.49, -4.91], "HSE06+rVV10": [-5.91, -4.73]}}, "top_of_the_path": {"height_A": -1.93, "nearest_neighbours_A": {"S": [2.2, 2.29, 2.33], "Mo": [2.6, 2.89, 2.94]}, "guest_hirshfeld_moment_muB": 1.71, "guest_bader_charge_e": 0.88, "sheet_bonds_opened": ["Mo–S from 2.40 to 3.40 Å"], "largest_move_of_a_sheet_atom_A": 0.76, "cell_moment_muB": {"r²SCAN+rVV10": 0.0, "HSE06+rVV10": 2.0, "rev-vdW-DF2": 0.0, "RPBE": 0.0}, "highest_filled_and_lowest_empty_level_from_the_upper_vacuum_eV": {"r²SCAN+rVV10": [-5.63, -5.08], "HSE06+rVV10": [-5.98, -4.99]}, "energy_of_bending_the_sheet_alone_eV": 2.99}, "path": {"about": "From above to below, in r²SCAN+rVV10, without the finer mesh. Energies count from the landing from above, and the images' include the smearing's entropy.", "steps": [{"minimum_eV": 0.0, "height_A": 1.9, "nearest_neighbours_A": {"Mo": [2.53, 2.73, 2.73]}}, {"hop": "climbed", "top_eV": 2.06, "images_height_A": [1.9, 1.88, 1.66, 1.57, 1.22, 0.93, 0.67], "images_eV": [0.0, 0.09, 0.67, 0.66, 2.06, 1.87, 1.78], "images_cell_moment_muB": [2.0, 2.0, 0.0, 0.0, 0.0, 0.0, 0.0]}, {"minimum_eV": 1.78, "height_A": 0.67, "nearest_neighbours_A": {"S": [2.36, 2.46, 2.65, 2.7], "Mo": [2.45, 2.54, 2.79, 3.17]}}, {"hop": "climbed", "top_eV": 2.54, "images_height_A": [0.67, 0.67, 0.51, 0.34, 0.02], "images_eV": [1.78, 2.13, 2.39, 2.54, 2.3], "images_cell_moment_muB": [0.0, 0.0, 0.0, 0.0, 0.0]}, {"minimum_eV": 2.3, "height_A": 0.02, "nearest_neighbours_A": {"S": [2.35, 2.38, 2.5, 2.52, 2.7], "Mo": [2.47, 2.51, 2.56]}}, {"hop": "climbed", "top_eV": 2.54, "images_height_A": [0.02, -0.14, -0.35, -0.7, -1.01], "images_eV": [2.3, 2.54, 2.39, 2.18, 1.78], "images_cell_moment_muB": [0.0, 0.0, 0.0, 0.0, 0.0]}, {"minimum_eV": 1.78, "height_A": -1.01, "nearest_neighbours_A": {"S": [2.3, 2.31, 2.4, 2.54, 2.66], "Mo": [2.45, 2.66, 2.81]}}, {"hop": "climbed", "top_eV": 2.79, "images_height_A": [-1.01, -1.14, -1.47, -1.58, -1.93, -2.46, -2.96], "images_eV": [1.78, 2.02, 2.59, 2.58, 2.8, 2.51, 2.11], "images_cell_moment_muB": [0.0, 0.0, 0.0, 0.0, 4.0, 6.0, 6.0]}, {"minimum_eV": 2.11, "height_A": -2.96, "nearest_neighbours_A": {"S": [2.4, 2.43, 2.44]}}, {"hop": "climbed", "top_eV": 2.21, "images_height_A": [-2.96, -3.2, -3.23, -3.15, -2.94], "images_eV": [2.11, 2.2, 2.21, 2.06, 1.93], "images_cell_moment_muB": [6.0, 6.0, 6.0, 6.0, 4.0]}, {"minimum_eV": 1.93, "height_A": -2.94, "nearest_neighbours_A": {"S": [2.42, 2.43, 2.43], "Mo": [2.9]}}], "crosses_this_far_from_the_axis_A": 1.8, "higher_paths_tops_eV": [3.0, 3.04]}, "structures": {"about": "Cartesian positions in Å, from r²SCAN+rVV10, of the guest and of 24 of the sheet's atoms about its way.", "cell": [[14.561, 8.407, 0.0], [-14.561, 8.407, 0.0], [0.0, 0.0, 17.0]], "empty": ["Mo 3.20 -1.85 -0.03", "Mo 1.58 0.91 -0.06", "S 3.15 0.00 1.51", "S 3.22 0.02 -1.57", "Mo -1.58 0.91 -0.06", "S 0.00 0.00 -1.59", "S -1.57 2.73 1.51", "S -1.63 2.78 -1.57", "Mo 0.00 3.70 -0.03", "S 1.57 2.73 1.51", "S 1.63 2.78 -1.57", "Mo -1.61 -4.66 0.00", "Mo -3.20 -1.85 -0.03", "S -1.58 -2.73 1.51", "S -1.59 -2.80 -1.57", "Mo 1.61 -4.66 0.00", "Mo 0.00 -1.82 -0.06", "S 1.58 -2.73 1.51", "S 1.59 -2.80 -1.57", "S -4.82 -2.78 1.53", "S -4.85 -2.80 -1.53", "Mo -4.84 0.94 0.00", "S -3.15 0.00 1.51", "S -3.22 0.02 -1.57"], "landing_from_above": ["Mo 0.00 -0.26 1.78", "Mo 3.27 -1.86 -0.05", "Mo 1.60 0.90 -0.11", "S 3.16 -0.01 1.49", "S 3.28 -0.01 -1.59", "Mo -1.61 0.90 -0.11", "S 0.00 0.02 -1.68", "S -1.56 2.70 1.51", "S -1.61 2.83 -1.57", "Mo 0.00 3.73 -0.01", "S 1.56 2.70 1.51", "S 1.61 2.83 -1.57", "Mo -1.62 -4.64 0.00", "Mo -3.27 -1.86 -0.05", "S -1.58 -2.66 1.47", "S -1.69 -2.83 -1.61", "Mo 1.62 -4.64 0.00", "Mo 0.00 -1.85 -0.19", "S 1.59 -2.67 1.47", "S 1.69 -2.83 -1.62", "S -4.85 -2.79 1.53", "S -4.90 -2.82 -1.54", "Mo -4.85 0.93 0.00", "S -3.17 -0.01 1.49", "S -3.28 -0.01 -1.59"], "landing_from_below": ["Mo 0.00 -1.83 -3.04", "Mo 3.26 -1.84 -0.04", "Mo 1.69 0.92 -0.10", "S 3.20 -0.01 1.51", "S 3.30 0.01 -1.60", "Mo -1.69 0.92 -0.11", "S 0.00 0.10 -1.57", "S -1.60 2.72 1.50", "S -1.64 2.83 -1.57", "Mo 0.00 3.71 -0.01", "S 1.60 2.72 1.50", "S 1.64 2.83 -1.57", "Mo -1.62 -4.67 -0.01", "Mo -3.26 -1.84 -0.04", "S -1.58 -2.71 1.45", "S -1.70 -2.85 -1.64", "Mo 1.62 -4.67 -0.01", "Mo 0.00 -1.85 -0.13", "S 1.58 -2.71 1.45", "S 1.70 -2.85 -1.64", "S -4.84 -2.78 1.53", "S -4.90 -2.81 -1.54", "Mo -4.87 0.93 0.00", "S -3.20 -0.01 1.51", "S -3.30 0.01 -1.60"], "top_of_the_path": ["Mo -1.37 -1.22 -2.16", "Mo 3.26 -1.84 -0.02", "Mo 1.69 0.94 -0.06", "S 3.18 -0.02 1.56", "S 3.35 0.06 -1.54", "Mo -1.57 1.05 -0.31", "S 0.24 0.36 -1.80", "S -1.56 2.69 1.44", "S -1.60 2.97 -1.67", "Mo 0.03 3.74 -0.01", "S 1.59 2.74 1.55", "S 1.73 2.89 -1.52", "Mo -1.65 -4.77 -0.07", "Mo -3.38 -1.99 -0.23", "S -1.53 -2.67 1.19", "S -2.00 -3.32 -1.95", "Mo 1.59 -4.64 -0.05", "Mo 0.22 -1.51 -0.13", "S 1.58 -2.71 1.48", "S 1.62 -2.73 -1.60", "S -4.84 -2.81 1.51", "S -5.06 -2.92 -1.61", "Mo -4.85 0.93 -0.08", "S -3.11 -0.06 1.27", "S -3.30 0.01 -1.77"]}, "notes_on_the_results": {"doubts": ["The top is a crossing of two electronic states, and not a smooth saddle. Other functionals would put that crossing elsewhere, so their single points there are probably too low."]}, "run_times": ["relaxation with r²SCAN+rVV10 in our DFT code (3 atoms): 6 s on 8 vCPUs (AMD EPYC).", "starting structures, relaxed by the learned potential PET-MAD-S 1.6 (80 atoms): 47 s on 4 vCPUs (AMD EPYC).", "r²SCAN+rVV10 relaxations in our DFT code, with searches for lower electronic states, 34 runs (80 to 81 atoms): 99 to 919 s each on 16 vCPUs (AMD EPYC, Intel Xeon).", "a search for resting places and paths, by the learned potential PET-MAD-S 1.6 (81 atoms): 1,585 s on 8 vCPUs (AMD EPYC).", "r²SCAN+rVV10 climbing elastic band in our DFT code, with a search for lower electronic states at its top, 10 runs (81 atoms): 943 to 3,256 s each on 16 vCPUs (AMD EPYC, Intel Xeon).", "single points in our DFT code, with searches for lower electronic states, by r²SCAN+rVV10, rev-vdW-DF2, RPBE, 6 runs (1 to 81 atoms): 29 to 1,337 s each on 16 vCPUs (AMD EPYC, Intel Xeon 6975P-C).", "HSE06+rVV10 single point in our DFT code, started from r²SCAN+rVV10's, with searches for lower electronic states, 5 runs (1 to 81 atoms): 16 to 78 s each on one H200.", "single points in our DFT code, with searches for lower electronic states, by r²SCAN+rVV10 (80 atoms): 242 s on 16 vCPUs (AMD EPYC).", "r²SCAN+rVV10 relaxation of the solid metal in our DFT code (1 atoms): 9 s on 8 vCPUs (AMD EPYC)."]}